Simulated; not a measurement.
{"series": "Selective deposition: MoO₂Cl₂ [dichlorodioxomolybdenum], after EtOH [ethanol], on two surfaces. The first is each member in turn, and the second is amorphous HfO₂ with 6.7 OH per nm²", "what_changes": "the first surface", "about": "These values are gathered from the members' own records, and the series may have further members that aren't given here. A pair of members is compared in the methods that have both. The methods disagree on it if two put it in opposite orders, each by more than any stated margin, and it's otherwise too close to tell if one is within that margin. Signs are counted likewise. A percentage is null where the mean size is within the margin. Agreement between methods doesn't show that they're right.", "quantities": [{"quantity": "the inhibitor's binding energy on the first clean surface less that on the second, in eV, which is negative where the first binds it more strongly", "methods_and_checks": ["Plane-wave PAW DFT, on periodic slabs. Learned potentials quenched any glass and proposed the poses and paths, and r²SCAN+rVV10 refined the lowest, so it gives the structures, bond lengths and charges. The other functionals' energies are single points on those structures, with hybrids only where the slab has a gap. A lower pose or path may exist, and only a few sorts of first reaction were searched. This method's transition states missed our check against measurements: r²SCAN+rVV10 put 18 of 19, mostly of small molecules on silicon and metals, lower against the gas than experiments do, and was off by 0.38 eV on average (76% of their mean size, or 3.7 decades in a rate at 250 °C), and rev-vdW-DF2 by 0.30 eV (59%). A second check judged r²SCAN+rVV10's mean errors by pass marks that we fixed beforehand. Its measurements are mostly of small molecules, and its desorptions mostly of weakly bound ones, near 200 K. The 55 free-energy barriers to desorption from metals were 22% off, mostly too high, which passes, but is no better than guessing one value for all (rev-vdW-DF2 was 30% off, mostly too low, and misses). Without Au and Ag r²SCAN+rVV10's error is 32%, which would miss. The 31 on bare oxides and graphite were 18% off, which passes (rev-vdW-DF2 was 29% off, and misses). The 20 prefactors of desorption were 1.5 decades off, mostly too high, which only just passes, but is no better than guessing one value for all. The 16 free-energy barriers to a first reaction on metals were 26% off, mostly too low, which misses (rev-vdW-DF2 was 26% off, mostly too low, and misses). The 14 free-energy barriers to a layer's decomposition on metals were 51% off, mostly too high, which misses, and is no better than guessing one value for all (rev-vdW-DF2 was 50% off, and misses). The worst was four times too high, in a perfect layer that left its fragments no free site, and 3 more layers gave no value. The 10 chances that a precursor reacts at a collision were 4.2 decades off, too high in 8, which misses, and is no better than guessing one value for all (rev-vdW-DF2 was 4.0 decades off, too high in 8, and misses). About half of those references are our estimates from the dose that saturates a face, whereas the calculation is for its best site. The 12 chances that H₂ or CH₄ reacts at a collision with a metal were 1.6 decades off, too high in 12, which passes (rev-vdW-DF2 was 1.0 decades off, too high in 10, and passes). The 43 full layers' densities were 27% off, which misses. On metals the outcome was right for 42 of 43 molecules that react on heating, and 18 of 27 that leave whole, which misses. Another 5 of its slowest cases hadn't ended. No rate was checked for a precursor of Mo, Ru or Hf, on a native oxide, or for any precursor on a layer. These are calculated steps on ideal slabs, and no forecast of whether or where a film grows, even where the methods agree. A rule that we built on such steps called 22 of 50 published cases of selective deposition rightly (44%), where always saying “no selectivity” gets 25."], "members": [{"member": "Si(100)-(2×1), with one H on each dimer atom", "note": "Our H-terminated Si(100) is taken to keep all its H, but a dimer's loss of H₂ costs only 2.2 eV on average in r²SCAN+rVV10. So a hot face has some bare dimers, whose reactions are left out, and can outweigh those that are given.", "r²SCAN+rVV10": 0.88, "rev-vdW-DF2": 0.74, "optB88-vdW": 0.8, "HSE06-D3(BJ)": 0.83, "ωB97M-V": 0.82}, {"member": "TiN(111), with a full layer of O in the places of the next N, and H on one O in three", "note": "Our oxidised TiN ends in a closed, ordered layer, in which each O is bonded to three Ti, with no terminal OH or open Ti. In r²SCAN+rVV10 at 250 °C, eight inhibitors reacted 3 to 26 decades more slowly on it than on our amorphous TiO₂, so a real, disordered oxide on TiN may be far more reactive.", "r²SCAN+rVV10": 0.41, "rev-vdW-DF2": 0.3, "optB88-vdW": 0.36}, {"member": "amorphous MoO₃ with 4.1 OH per nm² (a model of molybdenum's native oxide)", "note": "Its binding on oxidised Mo has these doubts. D3's coefficients for Mo switch near these structures, by a step of about 0.17 eV for each such atom, so HSE06-D3(BJ)'s values are less sure.", "r²SCAN+rVV10": 0.04, "rev-vdW-DF2": -0.06, "optB88-vdW": -0.01, "HSE06-D3(BJ)": 0.1, "ωB97M-V": 0.19}, {"member": "amorphous WO₃ with 4.1 OH per nm² (a model of tungsten's native oxide)", "note": "Its binding on oxidised W has these doubts. D3's coefficients for W switch near these structures, by a step of about 0.12 eV for each such atom, so HSE06-D3(BJ)'s values are less sure.", "r²SCAN+rVV10": 0.19, "rev-vdW-DF2": 0.15, "optB88-vdW": 0.19, "HSE06-D3(BJ)": 0.3, "ωB97M-V": 0.33}, {"member": "bare C54-TiSi₂(001)", "r²SCAN+rVV10": -0.04, "rev-vdW-DF2": -0.11, "optB88-vdW": 0.0}, {"member": "bare Co(0001)", "r²SCAN+rVV10": 0.43, "rev-vdW-DF2": 0.42, "optB88-vdW": 0.51}, {"member": "bare Cu(111)", "r²SCAN+rVV10": 0.56, "rev-vdW-DF2": 0.58, "optB88-vdW": 0.66}, {"member": "bare Mo(110)", "r²SCAN+rVV10": 0.12, "rev-vdW-DF2": 0.12, "optB88-vdW": 0.24}, {"member": "bare Pt(111)", "note": "Its binding on Pt(111) has these doubts. The program warned of the electronic state or energy of the bound molecule (unconfirmed nonmagnetic state).", "r²SCAN+rVV10": 0.37, "rev-vdW-DF2": 0.4, "optB88-vdW": 0.5}, {"member": "bare Ru(0001)", "r²SCAN+rVV10": 0.2, "rev-vdW-DF2": 0.23, "optB88-vdW": 0.34}, {"member": "bare TiN(100)", "r²SCAN+rVV10": 0.3, "rev-vdW-DF2": 0.27, "optB88-vdW": 0.34}, {"member": "bare W(110)", "r²SCAN+rVV10": 0.07, "rev-vdW-DF2": 0.08, "optB88-vdW": 0.2}, {"member": "bare cubic TaN(100), distorted", "note": "Its binding on TaN(100) has these doubts. The single point of the bound molecule has a force of 0.10 eV/Å, where the run that made its structure had 0.02. That run had no spin, and the single point has moments. Our TaN(100) has only three planes, which may be too few. ", "r²SCAN+rVV10": -0.09, "rev-vdW-DF2": -0.05, "optB88-vdW": 0.01}, {"member": "wurtzite CoO(0001) with 5.7 bridging OH per nm² (a model of cobalt's native oxide)", "note": "Its binding on oxidised Co has these doubts. The face has rearranged under the bound molecule, in that 1 of its Co–O bonds parted. The binding includes that, and no barrier to it was searched for. On the cobalt oxide, rev-vdW-DF2 and optB88-vdW nearly close the slab's gap (to 0.1 and 0.2 eV, against 0.9 in r²SCAN+rVV10 and 2.6 in HSE06-D3(BJ)), so their values there deserve less trust. For two layers' loss by heat they put the products 0.4 to 1.1 eV (18 to 36%) below r²SCAN+rVV10's, where HSE06-D3(BJ) put them 0.3 eV above.", "r²SCAN+rVV10": 0.05, "rev-vdW-DF2": -0.04, "optB88-vdW": 0.02, "HSE06-D3(BJ)": 0.04}], "agreement": {"margin": 0.05, "all methods": {"on_each_member's_sign": {"agree": 10, "disagree": 1, "too_close_to_tell": 3}, "on_each_pair's_order": {"agree": 73, "disagree": 0, "too_close_to_tell": 18}}, "rev-vdW-DF2 against r²SCAN+rVV10": {"on_each_member's_sign": {"agree": 10, "disagree": 0, "too_close_to_tell": 4}, "on_each_pair's_order": {"agree": 76, "disagree": 0, "too_close_to_tell": 15}, "mean_difference": -0.0329, "mean_absolute_difference_as_percent_of_the_mean_size": 19.2, "mean_absolute_difference_in_changes_between_members_as_percent_of_their_mean_size": 23.3}, "optB88-vdW against r²SCAN+rVV10": {"on_each_member's_sign": {"agree": 10, "disagree": 0, "too_close_to_tell": 4}, "on_each_pair's_order": {"agree": 73, "disagree": 0, "too_close_to_tell": 18}, "mean_difference": 0.0479, "mean_absolute_difference_as_percent_of_the_mean_size": 29.1, "mean_absolute_difference_in_changes_between_members_as_percent_of_their_mean_size": 30.2}, "HSE06-D3(BJ) against r²SCAN+rVV10": {"on_each_member's_sign": {"agree": 2, "disagree": 0, "too_close_to_tell": 2}, "on_each_pair's_order": {"agree": 5, "disagree": 0, "too_close_to_tell": 1}, "mean_difference": 0.0275, "mean_absolute_difference_as_percent_of_the_mean_size": 19.8, "mean_absolute_difference_in_changes_between_members_as_percent_of_their_mean_size": 20.7}, "ωB97M-V against r²SCAN+rVV10": {"on_each_member's_sign": {"agree": 2, "disagree": 0, "too_close_to_tell": 1}, "on_each_pair's_order": {"agree": 3, "disagree": 0}, "mean_difference": 0.0767, "mean_absolute_difference_as_percent_of_the_mean_size": 31.5, "mean_absolute_difference_in_changes_between_members_as_percent_of_their_mean_size": 25.0}}}]}